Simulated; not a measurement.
{"formula": "Pt12Ga3Si", "space_group": "P4/mmm", "property": "electric field gradients and quadrupole couplings", "method": {"name": "r²SCAN", "program": "dft", "known_error": "These runs use's own PAW data, which differ from the ground state's."}, "notes": ["The gradients are for atoms at rest. Vzz is the tensor's principal value of largest size. A coupling is the size of eQVzz/h, for the isotope's tabulated quadrupole moment Q (Stone, IAEA, INDC(NDS)-0833, 2021). A site's number counts its element's sites in the structure's order.", "Spin–orbit coupling is left out, which can move the gradients at and beside Pt. In our tests it moved some heavy elements' by next to nothing, and Bi's in Bi₂Se₃ by over half."], "caution": "Some of these results are doubtful; see the notes after them.", "values": {"sites": {"Pt1": {"Vzz_1e21_V_per_m2": -12.6, "asymmetry": 0.0, "Vzz_axis": "along c"}, "Pt2": {"Vzz_1e21_V_per_m2": -19.9, "asymmetry": 0.0, "Vzz_axis": "along c"}, "Pt3": {"Vzz_1e21_V_per_m2": -13.1, "asymmetry": 0.0, "Vzz_axis": "along c"}, "Pt4": {"Vzz_1e21_V_per_m2": -13.9, "asymmetry": 0.04, "Vzz_axis": "at right angles to c"}, "Pt5": {"Vzz_1e21_V_per_m2": -15.4, "asymmetry": 0.11, "Vzz_axis": "at right angles to c"}, "Ga1": {"Vzz_1e21_V_per_m2": 0.03}, "Ga2": {"Vzz_1e21_V_per_m2": 0.34, "asymmetry": 0.0, "isotope": "69Ga", "quadrupole_coupling_size_MHz": 1.4, "highest_NQR_line_MHz": 0.698}, "Si": {"Vzz_1e21_V_per_m2": -0.29, "asymmetry": 0.0}}}, "structure": {"cell": {"a": 3.9, "c": 15.596}, "sites": [["Pt", "1a", 0, 0, 0], ["Pt", "1b", 0, 0, 0.5], ["Pt", "2g", 0, 0, 0.2522], ["Pt", "4i", 0, 0.5, 0.1255], ["Pt", "4i", 0, 0.5, 0.3782], ["Ga", "1c", 0.5, 0.5, 0], ["Ga", "2h", 0.5, 0.5, 0.2477], ["Si", "1d", 0.5, 0.5, 0.5]], "relaxed_in": "r²SCAN", "starting_structure": "a guess, made by putting other elements into a known structure and scaling its cell"}, "ground_state": {"method": "r²SCAN", "program": "dft", "energy_above_hull_meV_per_atom": 72, "magnetic_order": "none"}, "notes_on_the_results": {"notes": ["By Löwdin's projections in the DFT code, Pt2's d orbitals hold 8.95 electrons, and dxy + dx²−y² − (dxz + dyz)/2 − dz² is +0.02, with z along the axis of Vzz; Pt4's d orbitals hold 8.95 electrons, and dxy + dx²−y² − (dxz + dyz)/2 − dz² is +0.06, with z along the axis of Vzz; Pt5's d orbitals hold 8.95 electrons, and dxy + dx²−y² − (dxz + dyz)/2 − dz² is +0.04, with z along the axis of Vzz. These counts move charge from anions to cations, so they compare only between sites with like neighbours, and to about 0.03 electron. A positive imbalance makes Vzz more positive, but uneven p orbitals, which aren't counted, often outweigh it.", "The gradient at Pt1, Pt2, Pt3, Pt4 and Pt5 is what is left of large parts that cancel.", "At Ga1, Ga2 and Si, a coarser mesh of k-points may change the gradient by up to a quarter, or by 0.04 × 10²¹ V/m² where it is small.", "We haven't compared a gradient at Pt1, Pt2, Pt3, Pt4 and Pt5 with measurement, so the known error doesn't cover it.", "At Ga1 the asymmetry comes out as 0.00, and 69Ga's coupling and highest NQR line as 0.13 and 0.065 MHz. Only Vzz is given as a value, and it shows only that the gradient is near zero, since in a metal so small a one may be mostly the k-mesh's noise."]}, "run_times": {"this_property": ["r²SCAN single point with electric field gradients (16 atoms, 768 k-points): 1.8 min on 4 vCPUs (Intel Xeon).", "r²SCAN single point with electric field gradients on a coarser k-mesh as a check (16 atoms, 392 k-points): 44 s on 4 vCPUs (Intel Xeon).", "r²SCAN single point (16 atoms, 864 k-points): 35 s on 16 vCPUs (Intel Xeon).", "Together these used 19 vCPU-minutes."]}}